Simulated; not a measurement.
{"formula": "MgZn7Se8", "space_group": "F-43m", "property": "point defect", "of": {"defect": "interstitial Se"}, "method": {"name": "r²SCAN supercell at one k-point, searched from several starting structures in PBEsol, corrected for its size, and set against HSE06's band edges, with the energies of the states that are stable or nearly so from a larger supercell of 128 atoms", "program": "VASP 6.6.1, with our DFT code for the band edges and the permittivity, and pydefect 0.10.1 for the correction", "known_error": "This sort of defect wasn't checked systematically, but donors' levels deeper than 0.1 eV were 0.4 eV from measured ones on average, and anion vacancies' 0.6 eV; formation energies were 0.5 eV off for Schottky and Frenkel pairs, nearly all in halides, and a like calculation of neutral oxygen vacancies was 0.8 eV off; those tests had no larger supercell."}, "notes": ["The remaining notes are on the crystal's structure and ground state.", "The gap in r²SCAN is typically 20 to 30% too narrow, by our tests."], "caution": "Some of these results are doubtful; see the notes after them.", "structure": {"cell": {"a": 11.402}, "sites": [["Mg", "4a", 0, 0, 0], ["Zn", "4b", 0.5, 0.5, 0.5], ["Zn", "24g", 0, 0.25, 0.25], ["Se", "16e", 0.128, 0.128, 0.128], ["Se", "16e", 0.6251, 0.6251, 0.6251]], "relaxed_in": "r²SCAN", "starting_structure": "an ordered model of a disordered alloy, made by putting other elements into a structure from the Materials Project or the Crystallography Open Database and relaxing it with the learned potential PET-OMat"}, "values": {"host_band_gap_eV": 2.49, "stable_charges": [2, 1, 0], "transition_levels": [{"charges": "+2/+1", "above_valence_band_eV": 0.27, "below_conduction_band_eV": 2.22}, {"charges": "+1/0", "above_valence_band_eV": 0.35, "below_conduction_band_eV": 2.14}], "formation_energy_with_fermi_level_at_valence_band_top_eV": {"+2": 1.6, "+1": 1.87, "0": 2.23, "-1": 5.68, "-2": 7.74}, "formation_energy_with_fermi_level_in_mid_gap_eV": 2.23, "growth_for_these_energies": {"favours_the_defect": "most", "chemical_potentials_from_elements_at_0_K_eV": {"Se": -0.03}, "in_equilibrium_with": ["the phases into which the crystal would decompose, in its place", "solid ZnSe from the Materials Project", "solid MgSe₂ from the Materials Project"]}, "opposite_growth": {"chemical_potentials_from_elements_at_0_K_eV": {"Se": -1.7}, "in_equilibrium_with": ["the phases into which the crystal would decompose, in its place", "elemental Zn", "solid MgSe from the Materials Project"], "adds_to_formation_energy_eV": 1.67}, "unpaired_electrons": {"+2": 0, "+1": 1, "0": 0}, "capture_of_a_carrier": {"charge_before": 1, "captures": "electron", "zero_phonon_line_eV": 2.14, "relaxation_energy_eV": 0.24, "mean_phonon_energy_meV": 28, "huang_rhys_factor": 8.6, "classical_barrier_to_nonradiative_capture_eV": 3.8, "emission_peak_if_radiative_eV": 1.9, "emission_width_at_300_K_eV": 0.27}}, "ground_state": {"method": "r²SCAN", "program": "our DFT code", "energy_above_hull_meV_per_atom": 9, "magnetic_order": "none"}, "notes_on_the_results": {"notes": ["Charges from +2 to −2 were calculated, in a supercell of 64 atoms whose images lie 11.4 Å apart. There, at one mean-value k-point, away from Γ, VASP relaxed 37 defect structures with PBEsol, and then, with r²SCAN, the best at each charge that the defect held. A relaxation stops, often at its first step in the second functional, once it is predicted to gain under 4 meV more in the first or 8 meV in the second, and that gain is counted. One that runs out of steps may have up to 50 meV left. The size correction (after Kumagai and Oba) uses a static permittivity of 9.1.", "Aligned by the mean electrostatic potential, HSE06's valence-band top lies 0.33 eV below r²SCAN's, and its conduction-band bottom 0.20 eV above r²SCAN's, whose gap is 1.95 eV with the supercell's settings. Unless it is said below, a deep level stays put while those edges move, so its depth changes by that edge's shift.", "With r²SCAN, VASP also relaxed the states that are stable or nearly so in a larger supercell, of 128 atoms whose images lie 16.1 Å apart, and corrected them likewise. That changed their energies by −0.01 eV at +2, +0.20 eV at +1 and +0.12 eV at 0. The results include those changes, while the structures, the relaxation that follows a capture and any other state's energy are the first cell's. Counting from the valence-band top, the first cell alone gave (+2/+1) at 0.07 eV; (+1/0) at 0.43 eV. A still larger cell might move (+2/+1) and the formation energy by up to as much again, either way.", "No negative state was found to be stable in the gap (though the crossing (0/−2) lies only 0.27 eV inside the conduction band).", "At a charge of 0, it has 2 Zn at 2.36 to 2.57 Å, 1 Se at 2.39 Å and 1 Mg at 2.63 Å, and one Se atom has moved 1.3 Å away from it. At a charge of +1, with one unpaired electron and 55% of the atoms' spin on two Se, it has 1 Se at 2.33 Å, 2 Zn at 2.43 to 2.67 Å and 1 Mg at 2.69 Å, and one Se atom has moved 1.2 Å away from it. At a charge of +2, it has 1 Zn at 2.39 Å, 2 Se at 2.42 Å and 1 Mg at 3.09 Å, and one Zn atom has moved 1.3 Å away from it.", "At a charge of −2 it or the atoms near it can rearrange, but the best such structure that was found misses being stable by 0.54 eV where it comes nearest: it has 3 Zn at 2.36 Å and 1 Mg at 2.47 Å.", "These energies put the crystal 9 meV per atom above its competing phases of other formulas, which is within the functional's error, so it is taken as level with them, which narrows the chemical potentials' range or fixes them. From its element at 0 K, whatever else that would form, it costs 0.03 eV less.", "At a charge of +1 the defect can capture an electron from the conduction-band bottom, which frees 2.14 eV. The atoms then move, by 2.4 amu^½ Å in mass-weighted distance, and give 0.24 eV to phonons, so the emission peaks at 1.90 eV. Of that relaxation, 0.09 eV is the correction for the cell's size, mostly for the ions' polarisation beyond it. The motion and its forces are only those within the cell. By the forces that set off that motion, the phonons' mean energy is 28 meV, and so the Huang–Rhys factor is 8.6. That makes the band 0.19 eV wide at half its height in the cold, and 0.27 eV at 300 K. The two states' parabolas cross 3.8 eV up, which is the classical barrier to capture without light. Any error in HSE06's gap passes into these energies. Stiff modes rule the phonons' mean energy, so the Huang–Rhys factor is a lower bound. In our tests in GaN, this method's emission peaks were 0.15 to 0.9 eV too low.", "That near the valence-band top, and at so high a charge, (+2/+1) may not lie in the gap at all, given the error of the correction for the cell's size.", "The level (+2/+1) lies inside r²SCAN's own valence band, and would leave the gap if it moved with that edge to HSE06's. The charge +1 is stable by only 0.04 eV, which is within this method's error, so it may not be stable at all. Each charge's spin was chosen in PBEsol, at a k-point that splits degenerate levels, so a higher one may be the true one. Only its likeliest places were calculated, so a lower one may have been missed. Only the nearest neighbours are listed, so longer bonds may be left out. HSE06 often makes so wide a gap too narrow, by a few tenths of an eV or, in the widest, by over 2 eV, so levels may lie further from one edge or both than is given, and one just inside the true gap may be missed. The edges' error also passes into the formation energies of charged states, and of those with a shallow or localised carrier."]}, "run_times": {"this_property": ["Our DFT code, r²SCAN single point (16 atoms, 3×3×3 k-mesh): 11 s on 4 vCPUs (AMD EPYC).", "Our DFT code, HSE06 single point with band energies (16 atoms, 3×3×3 k-mesh, bands at 1 k-point): 47 s on 16 vCPUs (AMD EPYC).", "Our DFT code, r²SCAN single point with band energies (16 atoms, 4×4×4 k-mesh, bands at 4 k-points): 15 s on 4 vCPUs (AMD EPYC).", "Our DFT code, r²SCAN DFPT Γ-point phonons, permittivity and Born charges with their ground state (16 atoms, 4×4×4 k-mesh, further k-points of its own for the field's response): 81 s on 16 vCPUs (AMD EPYC).", "pydefect, finite-size charge corrections, 32 runs: 2 to 3 s each on 4 vCPUs (AMD EPYC), summing to 78 s.", "Its runs, timed or not, include those on the perfect crystal, and any on an element, but not those behind its hull of competing phases."]}}